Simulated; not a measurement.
{"formula": "Mg9InGa2", "space_group": "P4/mmm", "property": "orbital make-up of the electronic states", "method": {"name": "r²SCAN, with Löwdin's projections of the states", "program": "our DFT code", "known_error": "In our tests on 61 crystals, our DFT code and VASP agreed within 0.05 eV on a centre and 1 point on a share nine times in ten, but another choice of orbitals often changes a share by 10 to 60% of itself, and typically moves a centre by 0.1 eV, or by 0.3 for an early metal's d and 0.7 for a metal's p."}, "notes": ["Our DFT code projects the states on free atoms' orbitals, made orthogonal by Löwdin's method, and our own script averages over energy, so counts and shares are approximate.", "A shell's centre is the mean energy of the middle 80% of its filled states, over all its element's atoms, and its marks are the means around their 10% and 90% points. Its count includes its share of the bonds, so a formally empty shell has one too.", "Energies are from the Fermi level, and states are counted down to −17 eV. A shell may have gaps between its marks, so its centre is a mean and needn't be a level. Weight in a distant band can pull a mark far out, and the centre too.", "Densities of states are of both spins, and are converged to about 5%, except beside narrow peaks and in dips. Those at the Fermi level are averaged over about 0.1 eV, so beside a steep edge they take in its tail.", "These states are calculated without spin–orbit coupling, which would split In 5p."], "caution": "Some of these results are doubtful; see the notes after them.", "values": {"filled_shells": {"In 5s": {"electrons_per_atom": 1.7, "centre_eV": -5.62, "lower_mark_eV": -7.8, "upper_mark_eV": -1.9}, "In 5p": {"electrons_per_atom": 3.5, "centre_eV": -2.53, "lower_mark_eV": -5.3, "upper_mark_eV": -0.5}, "Ga 4s": {"electrons_per_atom": 1.7, "centre_eV": -6.07, "lower_mark_eV": -8.0, "upper_mark_eV": -2.2}, "Ga 4p": {"electrons_per_atom": 3.5, "centre_eV": -2.43, "lower_mark_eV": -5.1, "upper_mark_eV": -0.5}}, "states_at_the_fermi_level_per_eV_per_atom": 0.39, "mean_states_per_eV_per_atom_in_ranges_from_the_fermi_level": {"−1.5 to 0 eV": 0.37, "−0.3 to 0 eV": 0.36, "0 to 0.3 eV": 0.39, "0 to 1.5 eV": 0.35}, "shares_at_the_fermi_level_percent": {"Ga 4p": 30, "In 5p": 15, "Ga 4s": 2, "In 5s": 1, "the rest": 51}, "states_at_the_fermi_level_per_eV_per_atom_of_its_element": {"In 5s": 0.067, "In 5p": 0.71, "Ga 4s": 0.057, "Ga 4p": 0.72}}, "structure": {"cell": {"a": 4.361, "c": 13.094}, "sites": [["Mg", "1a", 0, 0, 0], ["Mg", "2e", 0, 0.5, 0.5], ["Mg", "2g", 0, 0, 0.3373], ["Mg", "4i", 0, 0.5, 0.1749], ["In", "1c", 0.5, 0.5, 0], ["Ga", "2h", 0.5, 0.5, 0.3364]], "relaxed_in": "r²SCAN", "starting_structure": "a calculated one from the Alexandria database"}, "ground_state": {"method": "r²SCAN", "program": "our DFT code", "energy_above_hull_meV_per_atom": 31, "magnetic_order": "none"}, "notes_on_the_results": {"notes": ["Within 1.5 eV of the Fermi level the density of states, per eV and atom and averaged over about 0.1 eV, is highest (0.41) at +0.25 eV. Within 1.5 eV of the Fermi level it is lowest (0.25) at +1.35 eV.", "The rest of the states lies in shells that aren't named, such as most elements' outer s, or in no orbital, as between the atoms. At the Fermi level it is so large that the named shells are a poor description. Most metals' empty p shells aren't projected on, so their neighbours' counts and shares take in part of that weight."]}, "run_times": {"this_property": ["Our DFT code, r²SCAN single point with density of states (12 atoms, 192 k-points, 1,125-point k-mesh for the density of states): 15 s on 16 vCPUs (AMD EPYC)."]}}